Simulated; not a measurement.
{"formula": "LaF3", "space_group": "P6_3/mmc", "property": "vacancy", "of": {"defect": "F vacancy", "charge": 0}, "method": {"name": "r²SCAN supercell, relaxed in a fixed cell", "program": "dft", "known_error": "In 25 pure metals the vacancy's energy was 0.3 eV from the measured one on average and up to 1.1 eV off, and five vacancies other than O's in compounds with a gap were 0.2 to 1.1 eV too low; no alloy or metallic compound was checked, and of magnetic compounds only two oxides, whose O vacancies were 0.3 and 0.9 eV too high."}, "notes": ["Only the neutral defect was calculated, though in a crystal with a gap a charged one may cost less.", "An element's sites are numbered in the order in which the structure lists them.", "The remaining notes are on the crystal's structure and ground state.", "A real form can lie above another if it is made at high pressure or temperature. DFT can also misrank two forms, as r²SCAN puts rutile above anatase, and hcp Co above bcc.", "The gap of a halide in r²SCAN is typically 25 to 35% too narrow, by our tests."], "caution": "The crystal's structure or ground state is in some doubt; see the notes after the results.", "values": {"formation_energy_with_its_atom_put_in_its_element_eV": null, "element_as": null, "change_of_net_moment_muB": null}, "structure": {"cell": {"a": 4.159, "c": 7.341}, "sites": [["La", "2c", "1/3", "2/3", 0.25], ["F", "2b", 0, 0, 0.25], ["F", "4f", "1/3", "2/3", 0.58]], "relaxed_in": "r²SCAN", "starting_structure": "a calculated one from the Materials Project"}, "ground_state": {"method": "r²SCAN", "program": "dft", "energy_above_hull_meV_per_atom": 19, "magnetic_order": "none"}, "notes_on_the_results": {"notes": ["Its energy isn't settled. Of the 14 atoms over 5.4 Å away, it moves 1 by more than the 0.5 Å that is allowed. The largest such move is F's 0.50 Å, so the supercell may be too small for it, or the crystal unstable. The crystal itself has a lower form, into which the defect lets it relax. With the atom put back, the supercell of 64 atoms relaxes to 13 meV per atom under the crystal, or 0.84 eV in all. There F has moved furthest, by 0.44 Å, and to within 0.1 Å the space group is Pbca. In a supercell of 64 atoms that repeats every 10.3 Å, the calculation gave 6.89 eV for the vacancy on F2, against F₂ molecules. The vacancy is set against the supercell relaxed without it, which lies 0.84 eV under the undistorted crystal. The cell's net moment changed by 1.00 μB. A lone vacancy's energy in this crystal may be very different, so nothing here counts as a value. A learned potential (PET-OMat) finds the crystal itself ready to distort, as DFT does, so DFT started from the undistorted crystal. Other minima weren't looked for, and one may be lower.", "The remaining notes are on the crystal's structure and ground state.", "The crystal lies 19 meV per atom above another structure of this formula, a measured one (COD 9017319) in space group P-3c1."]}, "run_times": {"this_property": ["The learned potential PET-OMat, relaxations of a supercell with a vacancy (63 atoms, 2 defect positions): 82 s on 16 vCPUs (AMD EPYC).", "r²SCAN relaxation in a fixed cell, 5 runs (2×2×2 k-mesh): from 15 s (63 atoms, 8 steps) to 54 s (64 atoms, 9 steps) on 16 vCPUs (AMD EPYC), summing to 3.1 min.", "r²SCAN single point, 6 runs: from 19 s (63 atoms, 2×2×2 k-mesh, spin-polarised) to 39 s (63 atoms, 16 k-points, spin-polarised) on 16 vCPUs (AMD EPYC), summing to 2.4 min.", "r²SCAN single point, 2 runs (8 atoms): 5 s (64 k-points) and 6 s (128 k-points) on 4 vCPUs (AMD EPYC).", "Together these used 1.8 vCPU-hours.", "Its runs, timed or not, include those on the perfect crystal, but not any shared ones behind its element's energy."]}}